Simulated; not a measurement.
{"material": "amorphous Hf₃₁Ta₂₆Sr₂₃Si₂₀ oxide", "family": "amorphous high-κ oxides", "design": {"base": "Ta", "second": "Sr", "second_percent": 23, "third": "Si", "third_percent": 20, "fourth": "Hf", "fourth_percent": 31, "nitrogen": 0}, "nominal_atomic_percent": {"Hf": 10.69, "O": 65.52, "Si": 6.9, "Sr": 7.93, "Ta": 8.97}, "method": "One cell of this glass, which learned potentials quenched from the melt and DFT then relaxed. One cell's values scatter about the glass's. Springs kept the hot anions from pairing. So fast a quench leaves more disorder than a real glass has, and the composition may really crystallise or unmix. VASP then calculated the cells in r²SCAN+rVV10 at one k-point, without spin. A cell counts as relaxed if no force is over 0.15 eV/Å. A learned potential proposes how the ions follow a strain or a field, and directions in which it slides are pinned. That can leave one cell's modulus a fifth too high. The moduli are Voigt's averages, an upper bound. Neighbours are counted within 1.32 times the cation's usual distance to its three nearest anions, and their means are over the cations. The mean bond length averages each kind of bond's median. The formation energy is from the elements' crystals and molecules, whose runs had their own cutoff and k-meshes, with no correction. The electrons' responses are plain r²SCAN's. The spectrum is of independent electrons on a finer mesh, with the empty bands raised by HSE06's shift. Tauc's line is fitted where α is 30,000 to 200,000 per cm, and no gap is given where it ends well below the cells' lowest transitions. The index is at 633 nm, from ε∞ in a finite field, with that spectrum's dispersion.", "check_against_measurements": {"summary": "Against measurements on dense films and bulk glasses of oxides and oxynitrides, this method's mean error, and its root-mean-square error in a change, were: density 1% low and 5% (45 cases); Young's modulus 18% low and 21% (29 cases); index 1% high and 3% (34 cases); dielectric constant κ 3% low and 37% (76 cases); Tauc gap 13% low and 23% (31 cases, and 1 with no value). Over amorphous materials of all sorts, they were 1% high and 2% for 50 bond lengths, and 1% high and 13% for 53 coordination numbers. No formation energy or thermal conductivity was compared.", "properties": {"density": {"bar": "met", "least_change_taken_as_resolved": "12%"}, "Young's modulus": {"bar": "missed, with an error in a change of 21% (23% among films), against a bar of 11% and 64% for predicting no change", "least_change_taken_as_resolved": "26%"}, "refractive index": {"bar": "missed, with an error in a change of 4.1% among films, against a bar of 3.5% and 19% for predicting no change", "least_change_taken_as_resolved": "7%"}, "dielectric constant κ": {"bar": "missed, with an error in a change of 37% (45% among films), against a bar of 15% and 90% for predicting no change", "least_change_taken_as_resolved": "57%"}, "Tauc gap": {"bar": "missed, with an error in a change of 23%, against a bar of 9% and 39% for predicting no change", "least_change_taken_as_resolved": "26%"}, "mean bond length": {"bar": "missed, with an error in a change of 2.7% among films, against a bar of 2% and 22% for predicting no change", "least_change_taken_as_resolved": "4%"}, "mean coordination number": {"bar": "missed, with an error in a change of 13% (15% among films), against a bar of 10% and 69% for predicting no change", "least_change_taken_as_resolved": "17%"}}}, "atoms_in_the_cell": {"Hf": 10, "O": 67, "Si": 7, "Sr": 8, "Ta": 10}, "density_g_per_cm3": 6.198, "youngs_modulus_gpa": 49.351, "mean_coordination": 5.657, "mean_bond_length_angstrom": 2.146, "formation_energy_ev_per_atom": -3.292, "static_dielectric_constant": 13.611, "refractive_index": 1.852, "tauc_gap_ev": 5.381, "bulk_modulus_gpa": 52.148, "shear_modulus_gpa": 18.383, "electronic_dielectric_constant": 3.335, "hse06_gap_between_levels_at_gamma_ev": 5.154, "failures": [], "structure_from_the_learned_potential": {"cubic_cell_side_angstrom": 11.464, "positions_angstrom": {"Hf": [[5.11, 5.557, 4.3], [7.53, 11.359, 7.49], [1.577, 3.238, 0.059], [9.66, 10.912, 5.193], [3.07, 7.034, 6.59], [4.484, 10.222, 3.341], [4.624, 5.149, 0.397], [7.977, 3.95, 2.45], [3.407, 3.665, 6.178], [7.022, 8.418, 5.518]], "O": [[1.419, 1.982, 9.715], [4.315, 0.555, 4.398], [8.767, 0.022, 3.421], [1.601, 4.814, 10.163], [0.963, 8.967, 8.405], [9.698, 7.844, 8.479], [0.55, 1.663, 0.863], [3.856, 7.017, 0.108], [3.22, 3.908, 0.986], [7.418, 1.885, 8.071], [4.747, 6.193, 2.31], [0.164, 6.224, 7.895], [2.93, 6.49, 8.562], [1.281, 7.809, 5.854], [5.462, 9.17, 4.668], [2.56, 9.601, 4.003], [3.455, 11.007, 1.709], [6.786, 1.219, 4.844], [3.965, 3.9, 4.221], [0.337, 10.441, 1.665], [8.755, 10.279, 8.591], [4.368, 9.26, 9.885], [7.517, 1.158, 11.097], [6.193, 10.832, 9.038], [9.825, 3.047, 2.512], [0.315, 6.173, 3.4], [4.099, 8.712, 7.27], [9.869, 2.053, 9.862], [9.258, 0.832, 6.581], [9.333, 5.33, 3.395], [9.221, 10.048, 0.68], [4.968, 2.384, 6.328], [7.405, 2.002, 2.423], [6.197, 11.198, 2.604], [6.597, 6.561, 5.156], [9.445, 7.525, 1.939], [11.174, 3.718, 4.764], [10.29, 6.513, 5.676], [8.687, 5.004, 0.737], [2.882, 3.768, 8.096], [3.041, 1.503, 0.045], [1.792, 5.126, 6.063], [7.58, 8.33, 10.093], [6.39, 6.143, 11.112], [1.724, 10.943, 10.851], [11.166, 0.78, 4.709], [11.307, 8.596, 3.35], [8.741, 8.411, 4.432], [7.816, 10.351, 5.813], [7.211, 8.338, 7.552], [3.319, 6.985, 4.504], [10.371, 3.822, 7.276], [1.895, 2.234, 5.88], [4.944, 8.816, 1.843], [0.071, 4.538, 0.806], [10.66, 9.541, 6.223], [1.268, 3.433, 2.863], [2.454, 7.728, 2.082], [6.715, 4.269, 3.91], [4.31, 4.836, 9.934], [7.704, 4.147, 9.956], [11.32, 8.042, 11.367], [1.93, 1.066, 3.088], [3.295, 0.226, 8.88], [6.364, 4.004, 0.91], [4.429, 5.513, 6.352], [5.457, 11.322, 6.736]], "Si": [[8.325, 8.707, 8.749], [7.349, 4.917, 11.35], [7.288, 0.669, 3.329], [5.286, 1.007, 5.587], [4.02, 7.537, 1.649], [2.416, 0.786, 10.146], [2.876, 4.954, 9.152]], "Sr": [[9.689, 0.964, 1.113], [6.685, 10.066, 0.051], [10.662, 5.901, 10.301], [8.166, 3.137, 5.97], [2.105, 8.478, 10.476], [5.538, 7.112, 9.124], [11.327, 1.638, 7.871], [4.348, 2.175, 2.418]], "Ta": [[10.541, 8.955, 1.285], [0.915, 2.108, 4.326], [11.277, 8.141, 7.327], [11.375, 5.08, 6.341], [8.08, 2.267, 9.785], [1.735, 0.181, 1.335], [4.52, 10.293, 8.382], [11.176, 4.446, 2.663], [9.931, 7.139, 3.754], [1.742, 7.992, 3.871]]}}, "structure_relaxed_by_dft": {"cubic_cell_side_angstrom": 11.423, "positions_angstrom": {"Hf": [[5.058, 5.549, 4.286], [7.583, 11.353, 7.488], [1.557, 3.232, 0.124], [9.634, 10.761, 5.096], [3.09, 7.031, 6.578], [4.423, 10.169, 3.348], [4.595, 5.117, 0.387], [7.884, 3.93, 2.366], [3.374, 3.633, 6.166], [7.002, 8.404, 5.512]], "O": [[1.465, 2.018, 9.746], [4.295, 0.526, 4.42], [8.704, 11.418, 3.362], [1.61, 4.822, 10.197], [1.01, 8.94, 8.404], [9.692, 7.788, 8.483], [0.528, 1.641, 0.894], [3.789, 6.976, 0.111], [3.224, 3.866, 1.015], [7.541, 1.943, 7.955], [4.664, 6.128, 2.303], [0.198, 6.178, 7.883], [2.91, 6.48, 8.533], [1.272, 7.752, 5.86], [5.423, 9.145, 4.678], [2.493, 9.595, 4.041], [3.403, 10.82, 1.668], [6.766, 1.213, 4.812], [3.881, 3.897, 4.217], [0.29, 10.381, 1.657], [8.781, 10.233, 8.584], [4.385, 9.236, 9.892], [7.518, 1.341, 10.954], [6.239, 10.778, 9.032], [9.724, 3.01, 2.487], [0.243, 6.145, 3.416], [4.14, 8.678, 7.265], [9.909, 2.209, 9.835], [9.341, 0.75, 6.508], [9.218, 5.277, 3.417], [9.119, 10.003, 0.672], [4.919, 2.364, 6.33], [7.314, 1.981, 2.374], [6.117, 11.147, 2.583], [6.602, 6.553, 5.076], [9.344, 7.49, 1.97], [11.069, 3.66, 4.742], [10.224, 6.483, 5.692], [8.663, 5.035, 0.72], [2.782, 3.774, 8.067], [3.049, 1.458, 0.128], [1.791, 5.102, 5.983], [7.574, 8.276, 10.084], [6.326, 6.223, 11.156], [1.688, 10.922, 10.799], [11.102, 0.718, 4.526], [11.218, 8.56, 3.368], [8.753, 8.485, 4.453], [7.788, 10.334, 5.807], [7.222, 8.295, 7.537], [3.304, 6.984, 4.491], [10.416, 3.756, 7.271], [1.844, 2.197, 5.867], [4.932, 8.729, 1.885], [0.029, 4.517, 0.816], [10.665, 9.501, 6.232], [1.219, 3.417, 2.838], [2.403, 7.723, 2.088], [6.567, 4.252, 3.754], [4.305, 4.816, 9.877], [7.718, 4.353, 9.825], [11.232, 7.992, 11.335], [2.013, 1.08, 3.063], [3.342, 0.261, 8.888], [6.356, 3.99, 0.793], [4.418, 5.49, 6.337], [5.496, 11.296, 6.754]], "Si": [[8.325, 8.668, 8.745], [7.327, 5.009, 11.271], [7.232, 0.649, 3.288], [5.285, 0.998, 5.59], [3.968, 7.487, 1.653], [2.449, 0.797, 10.154], [2.845, 4.949, 9.137]], "Sr": [[9.621, 0.961, 1.006], [6.571, 9.949, 0.084], [10.594, 5.84, 10.256], [8.533, 2.989, 5.737], [2.087, 8.458, 10.488], [5.532, 7.076, 9.084], [11.383, 1.592, 7.894], [4.4, 2.202, 2.454]], "Ta": [[10.44, 8.911, 1.286], [0.907, 2.063, 4.274], [11.264, 8.11, 7.341], [11.361, 5.062, 6.332], [8.119, 2.452, 9.667], [1.717, 0.146, 1.351], [4.556, 10.272, 8.38], [11.066, 4.414, 2.666], [9.846, 7.09, 3.78], [1.701, 7.974, 3.882]]}}, "run_times": ["melt and quench on the learned potential PET-MAD-S 1.6 (with VASP's single points, to correct its pressure), 6 runs (98 to 102 atoms): 6,413 to 8,268 s each on 4 vCPUs (AMD EPYC).", "r²SCAN+rVV10 relaxation in VASP, 6 runs (98 to 102 atoms): 409 to 2,184 s each on 16 vCPUs (AMD EPYC, Intel Xeon).", "r²SCAN response to a field in VASP, 4 runs (98 to 102 atoms): 995 to 2,995 s each on 16 vCPUs (AMD EPYC, Intel Xeon).", "r²SCAN+rVV10 force constants in VASP, 4 runs (98 to 102 atoms): 769 to 1,602 s each on 16 vCPUs (AMD EPYC).", "r²SCAN+rVV10 elastic constants in VASP, 5 runs (98 to 102 atoms): 1,031 to 1,876 s each on 16 vCPUs (AMD EPYC).", "HSE06 levels in VASP, 4 runs (98 to 102 atoms): 220 to 429 s each on 16 vCPUs (AMD EPYC).", "r²SCAN optical spectrum in VASP, 4 runs (98 to 102 atoms): 550 to 794 s each on 16 vCPUs (AMD EPYC, Intel Xeon).", "r²SCAN response to a field in VASP (again, by damped steps, as the Born charges had missed their sum rule) (102 atoms): 1,980 s on 16 vCPUs (Intel Xeon).", "r²SCAN+rVV10 elastic constants in VASP, with no result: 1,473 s on 16 vCPUs (Intel Xeon)."]}